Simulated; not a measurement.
{"material": "amorphous SiO₂/largely crystalline HfO₂ with an oxide layer of 50% Ca and 50% V", "family": "dipole layers between amorphous silica and largely crystalline hafnia", "design": {"dopant": "V", "codopant": "Ca", "share": 50}, "added_cations_1e14_per_cm2": {"Ca": 3.63, "V": 3.63}, "method": "Learned potentials made this structure. NEP89 quenched the two films, and PET-MAD relaxed them, and then, with every mass set to 25 u, melted the middle of the stack at 5000 K, held it at 3200 K for 4.5 ps, cooled it to 1400 K in 9 ps and then to 100 K, and relaxed it. r²SCAN at 500 eV (PAW, Γ point, dipole correction) then relaxed it for up to 12 steps, towards 0.12 eV/Å. Atoms tagged 0 stayed where the potentials put them, and those tagged 2 moved as one body. The undoped stacks' and crystalline oxides' values were calculated beforehand in the DFT code, with the same PAW files. A threshold shift is the vacuum step of a blank, which is the same stack with a layer of HfO₂, less this stack's.", "check_against_measurements": "This method missed its check: for six elements, differences between mean shifts were 0.32 V off, where 0.25 was allowed and predicting no change gives 0.44. That supports a large change's direction, and not its size. The other quantities are unchecked. No measured shift was compared for Ca. No measured shift was compared for V.", "limits": "There is no silicon channel, gate metal or fixed charge, and the layer was put at the interface by hand. The potentials have no explicit long-range electrostatics. PET-MAD's energies favour large dipoles more than r²SCAN's do, so it probably exaggerates differences between layers. The slab's free faces can set its gap. The melt's height is fixed by an assumed volume for each oxide, which the added thickness mostly repeats.", "note": "This is one small glass. Its step scatters from glass to glass by 0.6 to 1.2 V, depending on the layer, so only the mean of many is a prediction. A state's shares are as the DFT code divides it among the atoms, and another division would give other shares.", "zero_of_the_shifts": "The blank only adds HfO₂ to HfO₂, which should shift nothing, yet its vacuum step lies 0.26 ± 0.05 V from that of the stack with no layer, for an unknown cause. So the zero of these shifts is unsure by about that much, and those from the blank were mostly more negative than the measured ones.", "threshold_shift_of_all_cells_V": {"mean": -0.454, "standard_error": 0.074, "cells": 126, "mean_from_the_stack_with_no_layer": -0.197}, "r2SCAN": {"vacuum_step_hafnia_less_silica_eV": -1.267, "slab_gap_eV": 2.225, "highest_filled_state_shares": {"Si": 0.0, "O": 0.95, "Hf": 0.04, "V": 0.01, "Ca": 0.01}, "lowest_empty_state_shares": {"Si": 0.0, "O": 0.22, "Hf": 0.03, "V": 0.74, "Ca": 0.0}, "threshold_shift_V": -0.825, "largest_force_left_eV_per_angstrom": 0.061, "dopants": {"Ca": {"effective_coordination_number": 5.5, "oxygen_bond_angstrom": 2.377, "share_of_its_oxygens_on_Si": 0.3, "share_of_its_oxygens_on_Hf": 0.5}, "V": {"effective_coordination_number": 3.94, "oxygen_bond_angstrom": 1.723, "share_of_its_oxygens_on_Si": 0.29, "share_of_its_oxygens_on_Hf": 0.41}}, "Si_O_Si_bridges": 43, "oxygens_on_one_Si": 10, "O_O_bonds": 0}, "structure_from_the_learned_potentials": {"cell_angstrom": [10.5, 10.5, 29.0], "elements": "Si O Si Si Si O O O O Si O O Si O O O O O Si O O Si O O Si Si O Si O Si O O O O Si O O Si O Si O O O Si Si O Si Si Si O Si O O O Si O O O O O O O O Si O O O O O Si O O O Hf Hf Hf Hf Hf Hf O Hf O Hf O O O O O Hf Hf O O O O Hf O O O Hf O O O O O Hf O O O O Hf Hf Hf Hf O O O O O O O O Hf O Hf O O O Hf O O O O Hf O O O O Hf O Hf O O Hf O O O O V O O O V Ca V O Ca O O O O Ca Ca V O O O", "tags": "1111011000111011111000110010011000100100011110010011110001100100001101111212212111112121222112222111121212112122121122111121122111221122222212221111111111111111111111", "positions_angstrom": [[0.186, 7.732, 11.206], [0.627, 9.299, 11.51], [6.365, 7.588, 11.56], [2.403, 7.528, 9.334], [8.864, 7.868, 6.214], [9.268, 2.281, 11.537], [2.508, 3.133, 14.031], [5.533, 2.681, 6.551], [7.373, 4.471, 5.911], [2.384, 2.802, 8.767], [4.793, 8.003, 11.664], [9.624, 4.293, 10.08], [5.918, 4.503, 11.399], [10.433, 10.126, 8.442], [1.191, 1.166, 12.781], [8.629, 1.328, 9.527], [9.526, 7.799, 10.042], [3.503, 1.889, 9.547], [8.155, 7.447, 9.275], [9.747, 3.645, 5.263], [7.304, 3.575, 8.356], [9.928, 2.061, 5.643], [6.569, 5.99, 11.916], [1.475, 6.918, 10.52], [4.35, 5.27, 8.671], [6.373, 3.944, 7.062], [4.851, 10.418, 10.594], [0.784, 9.171, 7.43], [3.167, 4.187, 8.552], [1.087, 2.686, 13.418], [0.755, 3.68, 12.122], [6.188, 0.344, 5.533], [8.029, 0.079, 7.378], [1.421, 7.861, 8.116], [10.464, 3.081, 10.814], [2.064, 2.247, 7.304], [4.922, 0.519, 7.885], [7.7, 1.947, 10.776], [10.311, 8.581, 6.293], [8.949, 4.845, 6.044], [3.718, 6.763, 8.751], [3.324, 0.274, 15.004], [7.256, 8.38, 12.662], [8.535, 4.533, 8.888], [4.907, 1.074, 9.439], [1.906, 10.106, 6.747], [2.13, 1.106, 6.17], [1.245, 10.048, 12.81], [5.07, 1.144, 6.385], [5.334, 5.141, 7.403], [3.917, 9.614, 14.057], [10.41, 2.881, 14.516], [6.226, 1.829, 9.897], [7.825, 5.873, 9.411], [7.746, 10.481, 5.772], [3.649, 1.097, 5.587], [9.071, 6.394, 5.539], [5.097, 4.921, 10.073], [7.262, 3.611, 11.126], [9.815, 1.931, 7.272], [0.899, 1.515, 5.172], [3.046, 9.743, 12.536], [9.45, 4.824, 7.601], [9.256, 0.728, 8.211], [8.181, 7.773, 7.699], [7.981, 8.925, 5.333], [8.078, 10.369, 14.355], [7.32, 0.767, 11.901], [8.751, 1.072, 5.055], [3.924, 9.267, 11.14], [6.886, 8.055, 10.09], [1.053, 2.67, 9.69], [10.02, 8.85, 18.719], [7.019, 9.214, 23.516], [5.234, 2.267, 17.997], [8.769, 6.63, 22.417], [5.267, 1.378, 22.414], [3.419, 5.044, 19.749], [5.267, 6.628, 22.418], [8.831, 3.873, 19.996], [7.246, 5.049, 19.891], [7.414, 8.662, 18.876], [10.46, 5.072, 19.76], [5.296, 6.157, 20.265], [1.766, 0.009, 23.885], [8.701, 0.782, 20.277], [0.022, 5.222, 21.937], [1.842, 6.448, 19.957], [0.018, 9.217, 23.516], [1.767, 6.628, 22.421], [0.014, 10.471, 21.932], [1.681, 3.969, 20.2], [10.249, 6.494, 18.249], [3.516, 10.466, 21.93], [0.018, 3.965, 23.518], [7.019, 2.491, 22.126], [1.765, 2.815, 23.942], [1.859, 1.174, 20.244], [4.369, 3.554, 14.444], [1.797, 7.098, 16.516], [8.808, 6.45, 20.334], [8.769, 8.066, 23.944], [0.939, 9.353, 14.166], [5.267, 0.007, 23.887], [5.45, 7.561, 18.673], [0.019, 7.747, 22.126], [1.914, 1.938, 16.649], [5.275, 9.081, 20.063], [8.766, 0.008, 23.891], [3.537, 10.092, 19.81], [8.769, 1.379, 22.416], [3.518, 9.214, 23.515], [0.084, 10.462, 19.828], [1.768, 8.068, 23.945], [6.824, 1.011, 18.116], [4.017, 5.96, 18.058], [7.02, 10.464, 21.931], [3.517, 7.741, 22.129], [8.694, 7.728, 16.56], [3.757, 8.152, 14.59], [9.189, 5.53, 14.706], [6.873, 10.442, 19.786], [0.017, 2.499, 22.123], [1.575, 2.592, 18.667], [3.746, 0.624, 17.983], [7.019, 7.741, 22.127], [8.765, 5.257, 23.888], [3.773, 6.877, 16.171], [0.052, 1.256, 18.404], [7.298, 6.265, 18.246], [5.268, 2.815, 23.941], [3.514, 5.214, 21.935], [1.456, 7.852, 18.394], [5.043, 2.624, 16.051], [7.015, 5.215, 21.933], [3.517, 2.492, 22.127], [5.266, 5.256, 23.89], [3.516, 3.963, 23.518], [8.769, 2.816, 23.944], [1.765, 1.38, 22.413], [5.172, 1.134, 20.215], [5.268, 8.066, 23.941], [7.018, 3.963, 23.516], [1.768, 5.258, 23.897], [2.932, 8.926, 9.95], [5.376, 10.153, 13.65], [10.189, 6.966, 12.504], [8.931, 3.838, 14.957], [1.721, 9.183, 19.985], [5.064, 3.861, 12.59], [5.576, 7.61, 16.667], [8.77, 7.573, 18.201], [7.091, 5.988, 16.014], [7.088, 10.112, 13.156], [3.56, 3.308, 18.675], [8.844, 5.149, 12.317], [3.531, 8.415, 18.4], [1.573, 9.76, 17.127], [0.203, 3.88, 18.142], [7.754, 3.607, 13.836], [8.69, 2.464, 18.24], [0.044, 7.476, 14.865], [2.604, 0.438, 16.611], [8.15, 3.755, 16.445], [4.525, 5.353, 15.148], [6.309, 3.675, 18.838]]}, "structure_after_r2SCAN": {"cell_angstrom": [10.5, 10.5, 29.0], "elements": "Si O Si Si Si O O O O Si O O Si O O O O O Si O O Si O O Si Si O Si O Si O O O O Si O O Si O Si O O O Si Si O Si Si Si O Si O O O Si O O O O O O O O Si O O O O O Si O O O Hf Hf Hf Hf Hf Hf O Hf O Hf O O O O O Hf Hf O O O O Hf O O O Hf O O O O O Hf O O O O Hf Hf Hf Hf O O O O O O O O Hf O Hf O O O Hf O O O O Hf O O O O Hf O Hf O O Hf O O O O V O O O V Ca V O Ca O O O O Ca Ca V O O O", "tags": "1111011000111011111000110010011000100100011110010011110001100100001101111212212111112121222112222111121212112122121122111121122111221122222212221111111111111111111111", "positions_angstrom": [[0.19, 7.726, 11.186], [0.616, 9.296, 11.477], [6.361, 7.593, 11.54], [2.406, 7.53, 9.326], [8.864, 7.868, 6.214], [9.271, 2.27, 11.508], [2.523, 3.104, 13.987], [5.533, 2.681, 6.551], [7.373, 4.471, 5.911], [2.384, 2.802, 8.767], [4.784, 7.991, 11.615], [9.641, 4.288, 10.068], [5.936, 4.507, 11.378], [10.433, 10.126, 8.442], [1.179, 1.144, 12.763], [8.604, 1.312, 9.517], [9.54, 7.796, 10.017], [3.501, 1.888, 9.545], [8.164, 7.44, 9.268], [9.747, 3.645, 5.263], [7.304, 3.575, 8.356], [9.928, 2.061, 5.643], [6.57, 5.998, 11.905], [1.489, 6.922, 10.519], [4.35, 5.27, 8.671], [6.373, 3.944, 7.062], [4.857, 10.416, 10.581], [0.784, 9.171, 7.43], [3.167, 4.187, 8.552], [1.093, 2.656, 13.405], [0.746, 3.664, 12.126], [6.188, 0.344, 5.533], [8.029, 0.079, 7.378], [1.421, 7.861, 8.116], [10.469, 3.076, 10.808], [2.064, 2.247, 7.304], [4.922, 0.519, 7.885], [7.696, 1.953, 10.768], [10.311, 8.581, 6.293], [8.949, 4.845, 6.044], [3.718, 6.763, 8.751], [3.297, 0.248, 14.939], [7.245, 8.398, 12.643], [8.538, 4.527, 8.89], [4.907, 1.08, 9.436], [1.906, 10.106, 6.747], [2.13, 1.106, 6.17], [1.24, 10.028, 12.781], [5.07, 1.144, 6.385], [5.334, 5.141, 7.403], [3.908, 9.595, 14.006], [10.43, 2.837, 14.521], [6.211, 1.852, 9.898], [7.838, 5.868, 9.422], [7.746, 10.481, 5.772], [3.649, 1.097, 5.587], [9.071, 6.394, 5.539], [5.102, 4.927, 10.066], [7.282, 3.626, 11.091], [9.815, 1.931, 7.272], [0.899, 1.515, 5.172], [3.038, 9.732, 12.494], [9.45, 4.824, 7.601], [9.256, 0.728, 8.211], [8.181, 7.773, 7.699], [7.981, 8.925, 5.333], [8.038, 10.37, 14.374], [7.308, 0.79, 11.908], [8.751, 1.072, 5.055], [3.922, 9.266, 11.106], [6.895, 8.056, 10.076], [1.06, 2.667, 9.69], [10.0, 8.851, 18.645], [7.017, 9.22, 23.426], [5.236, 2.243, 17.939], [8.767, 6.636, 22.327], [5.264, 1.385, 22.324], [3.414, 5.036, 19.671], [5.265, 6.634, 22.328], [8.83, 3.886, 19.906], [7.237, 5.045, 19.805], [7.4, 8.664, 18.787], [10.464, 5.075, 19.669], [5.292, 6.158, 20.18], [1.764, 0.015, 23.795], [8.698, 0.783, 20.181], [0.02, 5.228, 21.847], [1.842, 6.448, 19.887], [0.016, 9.223, 23.426], [1.765, 6.635, 22.331], [0.012, 10.477, 21.842], [1.672, 3.968, 20.127], [10.262, 6.5, 18.164], [3.513, 10.472, 21.84], [0.016, 3.971, 23.428], [7.016, 2.498, 22.036], [1.763, 2.821, 23.852], [1.864, 1.174, 20.152], [4.38, 3.516, 14.4], [1.794, 7.105, 16.446], [8.794, 6.476, 20.222], [8.767, 8.072, 23.853], [0.939, 9.308, 14.122], [5.265, 0.013, 23.797], [5.428, 7.567, 18.605], [0.016, 7.753, 22.036], [1.921, 1.946, 16.577], [5.267, 9.084, 19.998], [8.763, 0.014, 23.801], [3.526, 10.091, 19.736], [8.767, 1.385, 22.326], [3.516, 9.221, 23.425], [0.081, 10.462, 19.738], [1.765, 8.075, 23.855], [6.824, 0.992, 18.032], [3.984, 5.968, 17.988], [7.017, 10.471, 21.841], [3.515, 7.747, 22.039], [8.678, 7.696, 16.513], [3.767, 8.118, 14.504], [9.199, 5.495, 14.644], [6.874, 10.431, 19.702], [0.015, 2.505, 22.033], [1.572, 2.602, 18.582], [3.757, 0.603, 17.895], [7.016, 7.748, 22.037], [8.762, 5.263, 23.798], [3.763, 6.853, 16.093], [0.052, 1.268, 18.327], [7.277, 6.254, 18.165], [5.266, 2.821, 23.85], [3.512, 5.22, 21.845], [1.453, 7.849, 18.332], [5.061, 2.576, 15.981], [7.013, 5.222, 21.842], [3.514, 2.498, 22.037], [5.263, 5.262, 23.8], [3.514, 3.97, 23.428], [8.767, 2.822, 23.854], [1.763, 1.387, 22.322], [5.17, 1.14, 20.113], [5.266, 8.072, 23.851], [7.016, 3.969, 23.426], [1.765, 5.264, 23.807], [2.929, 8.941, 9.915], [5.37, 10.144, 13.615], [10.187, 6.957, 12.477], [8.947, 3.804, 14.913], [1.71, 9.182, 19.913], [5.097, 3.839, 12.561], [5.554, 7.594, 16.597], [8.759, 7.554, 18.159], [7.08, 5.974, 15.96], [7.08, 10.12, 13.148], [3.559, 3.306, 18.596], [8.863, 5.139, 12.293], [3.524, 8.429, 18.332], [1.557, 9.776, 17.085], [0.216, 3.905, 18.044], [7.806, 3.548, 13.76], [8.68, 2.445, 18.175], [0.045, 7.441, 14.849], [2.596, 0.437, 16.551], [8.127, 3.746, 16.379], [4.522, 5.304, 15.11], [6.301, 3.672, 18.757]]}, "run_times": ["melt and quench of 2 cells with the learned potential PET-MAD, 64 runs (166 atoms): 2,355 to 5,177 s each on 4 vCPUs (AMD EPYC, Intel Xeon).", "r²SCAN relaxation, 128 runs (166 atoms): 123 to 894 s each on 16 vCPUs (AMD EPYC, Intel Xeon).", "HSE06 single point, 4 runs (166 atoms): 862 to 1,132 s each on 16 vCPUs (Intel Xeon)."]}